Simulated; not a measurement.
{"formula": "FeTaTe5", "space_group": "Cmcm", "property": "band gap", "method": {"name": "HSE06, without phonons or spin–orbit coupling", "program": "dft", "known_error": "In our tests HSE06 left no gap in two magnets that are measured to have one of about 1 eV or more."}, "notes": ["The calculation keeps the crystal's symmetry, so it could miss a gap that needs orbitals or charges to order, or atoms to pair.", "The remaining notes are on the crystal's structure and ground state.", "r²SCAN+rVV10 can give a metal moments that are too large, or that the real one lacks, and can choose the wrong order."], "caution": "Some of these results are doubtful; see the notes after them.", "values": {"band_gap_eV": 0.0}, "structure": {"cell": {"a": 3.645, "b": 13.445, "c": 15.42}, "sites": [["Fe", "4a", 0, 0, 0], ["Ta", "4c", 0, 0.4836, 0.25], ["Te", "4c", 0, 0.8252, 0.25], ["Te", "8f", 0, 0.0968, 0.1461], ["Te", "8f", 0, 0.3892, 0.0752]], "relaxed_in": "r²SCAN+rVV10", "starting_structure": "a guess, made by putting other elements into another crystal's structure, and relaxing or resizing it with learned potentials"}, "ground_state": {"method": "r²SCAN+rVV10", "program": "dft", "energy_above_hull_meV_per_atom": 30, "band_gap_eV": 0.0, "band_gap_with_spin_orbit_eV": 0.0, "magnetic_order": "antiferromagnetic", "kind_of_order_is_decided_in_this_method": false}, "notes_on_the_results": {"notes": ["HSE06's state is the lower of two that were found with the d or f orbitals filled differently, by 1 meV per atom.", "The remaining notes are on the crystal's structure and ground state.", "The magnetic order is undecided, since the lowest states are too close to rank with confidence."]}, "run_times": {"this_property": ["HSE06 single point with band energies, 2 runs (28 atoms, 12 k-points, bands at 8 k-points, spin-polarised): 3.6 to 4.6 min each on 32 vCPUs (Intel Xeon).", "PBEsol+U single point, 2 runs (28 atoms, 4 k-points, spin-polarised): 17 to 20 s each on 4 vCPUs (Intel Xeon).", "PBEsol+U search for the lowest filling of the orbitals (28 atoms, 4 k-points, spin-polarised, light settings): 16 min on 4 vCPUs (Intel Xeon).", "Together these used 5.5 vCPU-hours."]}}